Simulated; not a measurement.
{"formula": "V2RhIrGe2", "space_group": "Pm", "property": "relaxed structure and formation energy", "method": {"name": "r²SCAN", "program": "dft", "known_error": "On alloys and other crystals with few anions or none in our tests, it missed measured formation enthalpies by 0.05 eV per atom and volumes by 1.5% on average. Its competing phases and elements may have used any of our builds. Put on one zero, their energies agreed within 0.13 meV per atom in nine of ten, but about one magnetic run in fifty ended in another state."}, "notes": ["A learned potential took the relaxation's first steps, and DFT finished it. No distortion of lower symmetry was looked for, except any that an order of spins or orbitals brings, so the crystal may be unstable against one.", "The values with spin–orbit coupling rest on a further run, with no atom moved. All the others leave it out.", "The hull is built from a list of measured and predicted phases of these elements, in the same method. Most of those were relaxed by a learned potential and then loosely by DFT, which in a few left the potential's cell as it was.", "In our tests the cohesive energies of 22 transition metals missed by 0.4 eV per atom on average, and a compound carries its elements' errors in proportion.", "A label such as V1 counts that element's sites, in the structure's order.", "The formation energy is relative to bcc V, fcc Rh, fcc Ir and diamond Ge.", "Our list of phases has no other structure of this formula, so none was compared.", "In an intermetallic compound, boride, carbide or silicide of a transition metal, the gap in r²SCAN can be too wide as well as too narrow."], "caution": "Some of these results are doubtful; see the notes after them.", "structure": {"cell": {"a": 7.076, "b": 4.085, "c": 13.546, "beta": 100.03}, "sites": [["V", "1a", 0, 0, 0], ["V", "1a", 0.25, 0, 0.749], ["V", "1a", 0.5, 0, 0.4989], ["V", "1a", 0.7497, 0, 0.249], ["V", "1b", 0.2499, 0.5, 0.2489], ["V", "1b", 0.5003, 0.5, 0.0001], ["V", "1b", 0.7495, 0.5, 0.749], ["V", "1b", 0.9995, 0.5, 0.4988], ["Rh", "1a", 0.0622, 0, 0.1872], ["Rh", "1a", 0.5625, 0, 0.6864], ["Rh", "1a", 0.8121, 0, 0.4361], ["Rh", "1b", 0.5629, 0.5, 0.1873], ["Ir", "1a", 0.3126, 0, 0.9372], ["Ir", "1b", 0.0619, 0.5, 0.6863], ["Ir", "1b", 0.3123, 0.5, 0.4362], ["Ir", "1b", 0.8124, 0.5, 0.937], ["Ge", "1a", 0.1225, 0, 0.3734], ["Ge", "1a", 0.3754, 0, 0.1258], ["Ge", "1a", 0.6244, 0, 0.8732], ["Ge", "1a", 0.8722, 0, 0.6228], ["Ge", "1b", 0.1251, 0.5, 0.8743], ["Ge", "1b", 0.3772, 0.5, 0.6246], ["Ge", "1b", 0.6269, 0.5, 0.374], ["Ge", "1b", 0.8754, 0.5, 0.1257]], "relaxed_in": "r²SCAN", "before_relaxation": {"source": "a calculated one from the Open Quantum Materials Database", "space_group": "Pm", "cell": {"a": 7.115, "b": 4.109, "c": 13.624, "beta": 100.03}, "sites": [["V", "1a", 0, 0, 0], ["V", "1a", 0.25, 0, 0.7494], ["V", "1a", 0.4999, 0, 0.4993], ["V", "1a", 0.7497, 0, 0.2493], ["V", "1b", 0.25, 0.5, 0.2493], ["V", "1b", 0.5002, 0.5, 0], ["V", "1b", 0.7497, 0.5, 0.7494], ["V", "1b", 0.9998, 0.5, 0.4993], ["Rh", "1a", 0.0623, 0, 0.1874], ["Rh", "1a", 0.5626, 0, 0.6868], ["Rh", "1a", 0.8122, 0, 0.4365], ["Rh", "1b", 0.5629, 0.5, 0.1875], ["Ir", "1a", 0.3126, 0, 0.9373], ["Ir", "1b", 0.062, 0.5, 0.6867], ["Ir", "1b", 0.3124, 0.5, 0.4367], ["Ir", "1b", 0.8124, 0.5, 0.9371], ["Ge", "1a", 0.1227, 0, 0.3738], ["Ge", "1a", 0.3754, 0, 0.1258], ["Ge", "1a", 0.6245, 0, 0.8735], ["Ge", "1a", 0.8725, 0, 0.6234], ["Ge", "1b", 0.1251, 0.5, 0.8745], ["Ge", "1b", 0.3771, 0.5, 0.625], ["Ge", "1b", 0.6268, 0.5, 0.3743], ["Ge", "1b", 0.8753, 0.5, 0.1257]]}}, "values": {"formation_energy_eV_per_atom": -0.524, "energy_above_hull_meV_per_atom": 20, "cohesive_energy_eV_per_atom": 5.47, "band_gap_eV": 0.54, "gap_is_direct": true, "least_direct_gap_eV": 0.54, "density_g_per_cm3": 9.34, "volume_Å3_per_atom": 16.07, "magnetic_order": "none", "formation_energy_with_spin_orbit_eV_per_atom": -0.521, "band_gap_with_spin_orbit_eV": 0.53, "least_direct_gap_with_spin_orbit_eV": 0.53, "dimensions_of_bonding": 3, "is_polar": true, "nearest_neighbours_Å": {"Rh–Ge": 2.48, "Ir–Ge": 2.5, "V–Rh": 2.5}, "neighbours": {"V1, V2 and V6": "1 Rh at 2.50 Å, 3 Ir at 2.50 to 2.51 Å and 6 Ge at 2.88 to 2.91 Å", "V3, V7 and V8": "2 Rh at 2.50 Å, 2 Ir at 2.50 to 2.51 Å and 6 Ge at 2.87 to 2.91 Å", "V4": "4 Rh at 2.50 Å and 6 Ge (2 at 2.87 and 4 at 2.88 Å)", "V5": "3 Rh at 2.50 Å, 1 Ir at 2.50 Å and 6 Ge at 2.87 to 2.90 Å", "Rh1, Rh2, Rh3 and Rh4": "4 Ge at 2.48 to 2.50 Å and 4 V at 2.50 Å", "Ir1, Ir2, Ir3 and Ir4": "4 Ge at 2.50 to 2.52 Å and 4 V at 2.50 to 2.51 Å", "Ge1, Ge4 and Ge6": "2 Rh at 2.48 to 2.49 Å, 2 Ir at 2.51 Å and 6 V at 2.87 to 2.91 Å", "Ge2, Ge7 and Ge8": "3 Rh at 2.49 to 2.50 Å, 1 Ir at 2.51 to 2.52 Å and 6 V at 2.87 to 2.90 Å", "Ge3": "1 Rh at 2.49 Å, 3 Ir at 2.51 Å and 6 V (3 at 2.88 and 3 at 2.90 Å)", "Ge5": "4 Ir (3 at 2.50 and 1 at 2.51 Å) and 6 V (4 at 2.89 and 2 at 2.90 Å)"}, "lowest_mixture_of_other_formulas": [{"formula": "VIrGe", "space_group": "F-43m", "share_of_atoms": 0.5, "formation_energy_eV_per_atom": -0.561, "structure_is_from": "Alexandria"}, {"formula": "VRhGe", "space_group": "Pnma", "share_of_atoms": 0.5, "formation_energy_eV_per_atom": -0.526, "structure_is_by_analogy": true}], "energy_above_that_mixture_meV_per_atom": 20}, "notes_on_the_results": {"notes": ["With a gap as narrow as this crystal's, r²SCAN can put the wrong valley lowest, as it does in Ge.", "No moments survive from a start with parallel spins.", "The band gap is direct, at Γ. The conduction bands are as low at the zone-boundary point k = (0.5, 0.5, −0.5), to within 0.01 eV. Here k is in the reciprocal axes of the conventional cell."]}, "run_times": {"relaxation_and_ground_state": ["The learned potential PET-OMat, first guess at the structure, which DFT may not use (24 atoms): 10 s on 4 vCPUs (AMD EPYC).", "r²SCAN single point, 3 runs (24 atoms): from 45 s (120 k-points) to 56 s (144 k-points) on 16 vCPUs (Intel Xeon), summing to 2.5 min.", "r²SCAN single point (24 atoms, 36 k-points): 70 s on 4 vCPUs (Intel Xeon).", "r²SCAN relaxation (24 atoms, 60 k-points, 5 steps): 54 s on 16 vCPUs (Intel Xeon).", "r²SCAN single point with band energies, 2 runs (24 atoms, 70 k-points): 47 s (bands at 27 k-points) and 85 s (bands at 110 k-points) on 16 vCPUs (Intel Xeon).", "r²SCAN+SOC single point with band energies (24 atoms, 36 k-points, bands at 10 k-points): 73 s on 16 vCPUs (Intel Xeon).", "Together these used 1.9 vCPU-hours."]}}